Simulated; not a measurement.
{"film": "TiSi", "face": "TiSi(210)", "precursor": "TiCpCl3", "co_reactants": ["SiH2Cl2"], "abbreviations": {"CpH": "cyclopentadiene, C5H6", "Cp": "cyclopentadienyl, C5H5"}, "about": "A calculated cycle of thermal atomic layer deposition (ALD), in growth on one face of the film itself, so it says nothing of nucleation on another material. Its values are calculated, and use a measurement only where they say so. The precursor and the process may never have been tried, and volatility wasn't calculated. * marks an adsorbed species, (g) a gas and (s) a solid. Formulas show which atoms are joined, and no multiple bonds.", "caveat": "In rev-vdW-DF2's tests of this slab with Cl, CO and an adatom, a finer k-mesh than the energies' moved an energy of adsorption by up to 0.005 eV (0.3%), a wider cell (where the site was the same) by 0.006 eV (0.4%), and more held layers by 0.03 eV (1.6%), where the percentages are of those energies' mean size.", "series": ["Thermal ALD on TiSi(210) with SiH2Cl2, in which the metal's precursor changes", "Thermal ALD on TiSi(210) from TiCpCl3, in which the co-reactant changes", "Thermal ALD from TiCpCl3 and SiH2Cl2, in which the film or its face changes"], "conditions": "TiCpCl3 at 10 Pa for 2 s, then SiH2Cl2 at 100 Pa for 10 s, each followed by 5 s in vacuum.", "method": {"slab": "The slab was cut from the crystal at rev-vdW-DF2's lattice (a = 6.520, b = 3.632, c = 4.994 Å), and is 8.2 Å thick, with its lowest 56% of atoms held and Si outermost. In rev-vdW-DF2 it had the lowest surface energy of 38 endings of 9 low-index faces that aren't polar, each in its smallest cell, at chemical potentials midway between those of the film's equilibria with its two neighbouring solids.", "dft": "Plane-wave PAW DFT in our DFT code. Each adsorbed fragment and each step was calculated alone on a slab about 11 to 14 Å wide. Learned potentials proposed poses and paths, and rev-vdW-DF2 gave the structures and the adsorbates' harmonic vibrations. r²SCAN+rVV10, optB88-vdW and RPBE are single points on those. optB88-vdW is close kin to rev-vdW-DF2, so their agreement shows little. RPBE has no dispersion, and can leave a molecule unbound on those structures, which acts as a false barrier to its landing, so its kinetics means little for bulky precursors.", "network": "The steps were listed by rule: the loss of each ligand, the scissions of small fragments, chosen transfers of H and of ligands, and the ways to volatile products. A step outside that list may be faster. A metal complex or silane that any of our cycles doses is taken only in the pose in which it lands, even where a step makes it on the face. Some have a form that is lower by 0.2 to about 2 eV, so such a step can be far too slow. A larger ligand breaks down only by the one or two routes that a rough search with the learned potential PET-MAD found easiest, and takes H in one order. That choice matters: for one Ru precursor, adding other cycles' carbon fragments cut the growth 7 to 600 times, and the precursor's own deposition thousands of times.", "rates": "Harmonic transition-state theory, on the adsorbates' own modes less a saddle's lowest, with those under 50 cm⁻¹ raised to that, and ideal gases with their full entropy. There's no tunnelling, and equivalent paths count once. Diffusion and a molecule's landing in its adsorbed state are assumed to have no barrier. An atom joins or leaves a solid, with no barrier, as a bare adatom. On a flat face a lone one usually lies well above the solid, so the last ligand may leave more easily at a real step or island. A metal atom can also do so with one of the face's O, as at a kink, and in a further run with one halogen. Either can give etching, which may or may not be real. Where DFT's layers of a compound film's own elements, or of Al or Zn, gather into islands, atoms also pass straight between those and the solids, which can speed etching as well as growth, though a step's values are a lone adatom's. Other atoms first have to leave theirs.", "simulation": "Our own mean-field rate equations, with 15 sites a nm² and nothing fitted to measurements, ran from the clean face for up to 100 cycles. Residues can go on building up for thousands, so even a growth that isn't marked as still changing may later fall, or stop. By-products never return, one with a metal, Si or B but no C or H leaves no faster than its vapour pressure in that functional allows (where it isn't also a reactant, and the calculated solids and 100 Pa of O2 can make it up; RPBE's is often many powers of ten above the others', and can give false etching), and the face keeps its structure. In a cycle, residues stay on top and block the face, and a solid that their chemical potentials favour is only noted. The precursor was also run by itself, on the steps that all its cycles on this face share, and once more with its metal's carbides, nitrides, oxides and phosphides free to grow and one atomic layer of the film within reach. Any carbon of its own can also become graphite, with no barrier, in a third such run, and in no other. In those three its own O, and its N except on a nitride, are crowded as its other fragments are. No other solid has a surface of its own, so the model can miss the growth of an oxide that ends a real window. The cycles ended sooner only where they repeated exactly, or were very slow to integrate. Any others are marked as still changing if their deposit varied by over 5% plus 0.005 atoms a nm² in the last 30, unless they swing. A swing's mean can depend on the time steps. The metal and each calculated compound of the film's two elements can grow, with no barrier to nucleation or to mixing, though a bare metal atom reaches a compound only through its pure solid, and one atomic layer of the earlier film can react in each cycle, or in the whole of a reactant's run by itself. Many windows rest on that depth. Si or B that nothing takes up stays adsorbed, so its dose limits itself by assumption. Bare foreign adatoms that are under 1e-20 a site name no solid, unless the face also holds islands of them, or bare carbon chains.", "crowding": "A fragment's binding weakens as in DFT's layers of it, or of one with the same two or more atoms other than H, and steeply beyond the densest, which a small cell can make too sharp for a large ligand. Any other, and NH3, is raised by the layer's spreading pressure times its van der Waals footprint, and if it's volatile by at most its binding. Any attraction in DFT's layers is left out, unless single atoms gather into islands. A gas with a calculated vapour pressure counts as volatile above 1e-4 Pa, a sharp switch that can itself start or stop the growth. Only this cycle's own layers lend their curves, so another cycle on this face may crowd the same fragment differently. A molecule that may lie on top of the layer takes almost no room, so one that evaporates slowly can pile up past a layer. A metal complex's saddle is raised as its reactants are, and any other by the mean of its two sides. There are no hydrogen bonds between unlike species, so NH3 and H2O are hindered too much. In 5678 of our rev-vdW-DF2 calculations of a fragment or a saddle in a layer of another, made after this rule was chosen, the mean rise was 0.52 eV, and 0.80 eV by this rule, whose mean error was 0.50 eV (77% of the rises' mean size). 40% of those layers were of O, CO, Cl or F, and 75% on pure metals. A full layer can jam, since a step's products need their whole size in it, which can give a false lack of growth. Growth can be very sensitive to those sizes: making one residue 7% smaller cut one cycle's a hundredfold, and giving fragments that differ only in H their own sizes, in place of one, moved some onsets by over 200 K, in several functionals alike. The model also assumes that H crowds only H, that bare metal atoms crowd only each other, that a co-reactant's own O, N, halogen, Si, B, Al or Zn species crowd only each other (but for O beside a halide or oxide precursor), and that all the rest crowd each other. In DFT's layers those groups do crowd each other. The assumption stands in for a real layer's defects and for reactions on top of it, so the groups' amounts can add up to more than a real face holds. One further run has a single group. Where a layer was calculated in two cells, and its lone fragment binds more strongly in the wider one than in the narrower, that gain is left out, as is any smaller repulsion."}, "checks_against_measurements": ["This model missed our pass mark against published processes (70% of each outcome right, and temperatures within 50 K, better than guessing their median and 75% in order). So did an earlier version, whose cases guided its changes. It ran at its own doses, on flat faces, and is fitted to no case, but wasn't built blind to any. Growth counted, self-limited or not, at any temperature that the paper tried, unless one foreign solid stayed favoured. The figures are rev-vdW-DF2's. Its new cases are too few for a pass. Of 6 processes that grew the metal, it grew it in 3, but all of those are just old cases with one more dose. In 6 that grew an oxide or a nitride, it grew no metal, but nothing else either. For 7 precursors, its temperatures of decomposition were a mean 219 K from the published ones (42% of the absolute temperature; +162 K with its sign), or 120 K (23%; +40 K) if their carbon can become graphite, against 85 K for guessing their median. Many of the published ones are only upper bounds, and one is disputed. On the old cases, which are no test of the changes, it grew the metal in 19 of the 24 that did (RPBE in 4, and rev-vdW-DF2 in 2 if every adsorbate crowds every other), and wrongly in 3 of the 11 that didn't. It was off by 78 K (16%; +58 K) in 18 lowest reported temperatures of growth, against 47 K for guessing, and by 267 K (50%; +255 K) in 8 of decomposition, or 126 K (24%; +37 K) with graphite, against 86 K. Temperatures outside 50 to 650 °C count as those ends, and without graphite 9 of the 15 precursors didn't decompose below 650 °C. Most of the processes that grew the metal burn the ligands of Ru, Rh or Ir, and none confirms the model's growth from a chloride, or of a silicide or an aluminide.", "The model also missed our pass mark on published processes for Co, Cu, Ni, Pt, W and four nitrides, with no silicide or aluminide among them. They were listed beforehand, but the model was then changed after runs on closely related cycles, and a few weren't calculated. In rev-vdW-DF2 it grew the metal in 13 of 15 that did (7 if every adsorbate crowds every other, and 4 in RPBE), though two of those were only a Cu precursor's own decomposition. The count stayed at 13 until more of nitrogen's steps were added, which made it 14, but that came after these results had been seen, so the gain is no test. It grew the metal in just 2 of 12 more that had been set aside as poorer tests. It grew a conducting nitride in 2 of 10 that did, and only from 450 °C. Of 28 that gave an oxide, another nitride or nothing, it wrongly grew the conductor in 11 (4 with that crowding), and nothing in 14. With O₂ or O₃ as the only co-reactant, all 12 processes of Co, Cu, Ni and W really gave oxides, but it gave the metal in 7. It was off by a mean 122 K (23% of the absolute temperature; +89 K with its sign) in 11 lowest reported temperatures of growth, most of all on the nitrides, against 79 K for guessing their median. In 11 temperatures of decomposition, many only bounds and none on Cu or Ni, it was off by 264 K (51%; +264 K), or 135 K (26%; +84 K) with graphite, against 66 K. Those figures count as 650 °C the 2 that didn't grow below that, and the 7 that didn't decompose (1 with graphite).", "Against the tabulated enthalpies of 26 whole reactions of 12 precursors (halides, carbonyls and RuO₄), for each molecule of precursor, the mean absolute error was 1.57 eV (47% of the mean size) in rev-vdW-DF2, 1.59 (47%) in r²SCAN+rVV10, 1.94 (57%) in optB88-vdW and 1.76 (52%) in RPBE. Every one was too far uphill in every method, so the methods' spread doesn't show this error. VASP repeated three of them in all but RPBE, and was a further 0.05 to 0.36 eV uphill (2% to 13% of the error). In rev-vdW-DF2, 93 differences between them of over 0.3 eV (5.1 on average) were 15% off, and 95% had the right sign. So rev-vdW-DF2 missed our pass mark (0.5 eV and 15%). For 3 that burn two precursors' ligands, the mean absolute error was 5.53 eV (8.9% of the mean size) in rev-vdW-DF2, 4.46 (7.1%) in r²SCAN+rVV10, 5.67 (9.1%) in optB88-vdW and 4.88 (7.8%) in RPBE. So rev-vdW-DF2 missed our pass mark (the same).", "Against 15 barriers of small molecules on Ru, Rh, Ir and NiAl, derived from measurements (three are those of functionals that match molecular beams, one of them RPBE), the mean absolute error was 0.41 eV (46% of the mean size) in rev-vdW-DF2, 0.50 (55%) in r²SCAN+rVV10, 0.35 (39%) in optB88-vdW and 0.16 (18%) in RPBE. On average rev-vdW-DF2 put the 7 from the gas 0.56 eV (77%) too low, the 5 splittings on the surface 0.29 eV (31%) too low and the 3 recombinations 0.28 eV (22%) too high. In rev-vdW-DF2, 29 differences between them of over 0.2 eV (0.87 on average) were 58% off, and 86% had the right sign. So rev-vdW-DF2 missed our pass mark (0.2 eV and 25%, with differences under 50% off and 85% right in sign). RPBE met it. Trends between faces are barely tested. No measured case had a halogen, a precursor or a large ligand, or was on Mo or a silicide.", "Against 9 binding energies of H, O and small molecules on Ru, Rh and Ir, derived from measurements, the mean absolute error was 0.33 eV (29% of the mean size) in rev-vdW-DF2, 0.49 (43%) in r²SCAN+rVV10, 0.33 (29%) in optB88-vdW and 0.29 (25%) in RPBE. In rev-vdW-DF2, all of them were too strong. RPBE's error is mostly that of NH₃ and two alkanes, which it binds too weakly or not at all. In rev-vdW-DF2, 7 differences between them of over 0.2 eV (0.61 on average) were 25% off, and 100% had the right sign. So rev-vdW-DF2 missed our pass mark (0.2 eV and 25%, with differences under 50% off and 85% right in sign). Trends between faces are barely tested. No measured case had a halogen, a precursor or a large ligand, or was on Mo or a compound."], "this_network": {"fragments": 77, "steps": {"with a saddle": 102, "with no saddle on their lowest proposed path": 2, "with an estimated top": 4, "dropped, since a fragment of theirs falls apart by itself": 1}, "layers": 14}, "how_steps_are_given": "Each functional's list is the reaction energy and the barrier (electronic, in eV), and log10 of the rate constant per second at 200, 300 and 400 °C. All are for the bare face, and count from reactants that lie apart, so crowding changes them. A rate is the constant times each reactant's coverage, and a landing's is for one site at its dose's pressure. The bonds and the prefactor are rev-vdW-DF2's, and the prefactor goes with the electronic barrier at 300 °C. The lists of fastest steps rank only scissions, chosen transfers and desorption, and not additions or most other reverse steps, which may be faster.", "cycle": {"simulation": "rev-vdW-DF2's at 500 °C", "outcome": "self-limited growth, off the film's composition, with solid SiC favoured", "its last cycle's balance for each Ti atom, to two figures, without traces but with side reactions, which an endless supply of gas can make huge": "1.5 TiCpCl3(g) + 27 SiH2Cl2(g) → TiSi2(s) + 0.54 TiCl4(g) + 25 SiCl2(g) + 3.9 C2H2(g) + 24 H2(g) + 6.5 HCl(g)", "route": "One closed route along that cycle's net flows, for one unit of TiSi2. Others run beside it, so its net reaction needn't be the balance.", "net": {"reaction": "TiCpCl3(g) + 7/2 SiH2Cl2(g) → TiSi2(s) + 3/2 SiCl2(g) + 5/2 C2H2(g) + 7 HCl(g)", "electronic energy, and free energy at 200, 300 and 400 °C with each gas at 1 bar, in eV": {"rev-vdW-DF2": [13.3, 8.47, 7.55, 6.64], "r²SCAN+rVV10": [14.62, 9.79, 8.87, 7.95], "optB88-vdW": [13.87, 9.03, 8.12, 7.2], "RPBE": [12.54, 7.7, 6.79, 5.87]}, "agreement": "The functionals agree on the sign at 300 °C, where they differ by up to 2.08 eV, or 27% of its mean size.", "by_other_methods": {"about": "Enthalpy at 298 K, partly from measurement. The gases and the solid's free atoms are in each method, in Gaussians, with rev-vdW-DF2's vibrations. The atoms condense by their elements' measured enthalpies of sublimation (CRC Handbook, 2000), and a compound forms from its elements in rev-vdW-DF2. It has no spin–orbit coupling, whose lowering of a heavy atom would put deposition further downhill. No rate or simulation uses it. Against the tabulated enthalpies of 12 reductions of gaseous halides and oxides by H₂, the mean absolute error was 0.46 eV (20% of the mean size) in ωB97M-V, 0.55 (23%) in ωB97M(2) and 0.35 (15%) in CCSD(T). So ωB97M-V missed our pass mark (0.5 eV and 15%). On the 26 reactions by which the slabs' methods were checked, the mean absolute error was 0.72 eV (21% of the mean size) in ωB97M-V, 0.85 (25%) in ωB97M(2) and 0.32 (9.4%) in CCSD(T). On the 3 that burn ligands, the mean absolute error was 1.68 eV (2.7% of the mean size) in ωB97M-V, 1.68 (2.7%) in ωB97M(2) and 0.32 (2.1%) in CCSD(T) (on the 1 that gave a value). No scored case had Rh or Ir.", "enthalpy_at_25_°C_eV": {"CCSD(T)": 12.35, "ωB97M-V": 12.09, "ωB97M(2)": 12.52}}}, "doses": [{"dose": "TiCpCl3", "sum": "TiCpCl3(g) + 7/2 Si* → TiSi2(s) + 3/2 SiCl2(g) + 5/2 C2H2(g)", "steps": [{"step": "TiCpCl3(g) → TiCpCl3*", "rev-vdW-DF2": [-2.08, 0.0, 3.7, 3.7, 3.7], "r²SCAN+rVV10": [-2.08, 0.0, 3.7, 3.7, 3.7], "optB88-vdW": [-2.16, 0.0, 3.7, 3.7, 3.7], "RPBE": [-0.28, 0.0, 0.7, 0.4, 0.2]}, {"step": "TiCpCl3* → TiCpCl2* + Cl*", "rev-vdW-DF2": [-0.51, 0.13, 11.4, 11.6, 11.8], "r²SCAN+rVV10": [-0.51, 0.12, 11.5, 11.7, 11.8], "optB88-vdW": [-0.45, 0.12, 11.5, 11.7, 11.9], "RPBE": [-0.53, 0.03, 12.5, 12.5, 12.5], "bonds_at_the_saddle": "Ti–Cl 3.17 Å", "log10_prefactor": 12.7}, {"step": "TiCpCl2* → TiCpCl* + Cl*", "rev-vdW-DF2": [0.29, 0.46, 8.0, 8.9, 9.5], "r²SCAN+rVV10": [0.32, 0.43, 8.4, 9.2, 9.8], "optB88-vdW": [0.28, 0.46, 8.1, 8.9, 9.5], "RPBE": [0.08, 0.37, 9.1, 9.7, 10.2], "bonds_at_the_saddle": "Ti–Cl 3.73 Å", "log10_prefactor": 13.0}, {"step": "TiCpCl* → Ti(Cp)* + Cl*", "rev-vdW-DF2": [0.98, 1.02, 3.0, 4.9, 6.2], "r²SCAN+rVV10": [0.9, 0.9, 4.2, 6.0, 7.1], "optB88-vdW": [0.95, 0.95, 3.8, 5.6, 6.8], "RPBE": [0.79, 0.79, 5.5, 7.0, 8.1], "bonds_at_the_saddle": "Ti–Cl 3.59 Å", "log10_prefactor": 13.8}, {"step": "Ti(Cp)* → Ti(cyclo[CCHCHCHCH])* + H*", "rev-vdW-DF2": [0.2, 1.0, 3.3, 4.9, 6.0], "r²SCAN+rVV10": [0.4, 1.09, 2.4, 4.1, 5.4], "optB88-vdW": [0.31, 1.05, 2.7, 4.4, 5.6], "RPBE": [0.62, 1.11, 2.1, 3.9, 5.2], "bonds_at_the_saddle": "C–H 1.68 Å", "log10_prefactor": 13.7}, {"step": "Ti(cyclo[CCHCHCHCH])* → Ti* + cyclo[CCHCHCHCH]*", "rev-vdW-DF2": [1.26, 1.66, -5.1, -2.0, 0.2], "r²SCAN+rVV10": [1.23, 1.6, -4.5, -1.5, 0.6], "optB88-vdW": [1.22, 1.61, -4.6, -1.6, 0.5], "RPBE": [1.35, 1.77, -6.2, -2.9, -0.6], "bonds_at_the_saddle": "Ti–C 2.85 Å", "log10_prefactor": 12.6}, {"step": "cyclo[CCHCHCHCH]* → CHCHCHCHC*", "rev-vdW-DF2": [0.34, 1.72, -4.0, -0.9, 1.2], "r²SCAN+rVV10": [0.31, 1.78, -4.6, -1.4, 0.8], "optB88-vdW": [0.35, 1.73, -4.1, -1.0, 1.2], "RPBE": [0.53, 1.82, -5.0, -1.8, 0.5], "bonds_at_the_saddle": "C–C 2.02 Å", "log10_prefactor": 14.2}, {"step": "CHCHCHCHC* → CHCHCHC* + CH*", "rev-vdW-DF2": [0.0, 1.21, 1.0, 3.2, 4.7], "r²SCAN+rVV10": [-0.05, 1.23, 0.8, 3.0, 4.5], "optB88-vdW": [0.01, 1.23, 0.8, 2.9, 4.5], "RPBE": [0.06, 1.28, 0.2, 2.5, 4.1], "bonds_at_the_saddle": "C–C 2.21 Å", "log10_prefactor": 13.8}, {"step": "CHCHCHC* → CHCHC* + CH*", "rev-vdW-DF2": [0.58, 1.67, -3.8, -0.8, 1.3], "r²SCAN+rVV10": [0.54, 1.78, -5.0, -1.8, 0.5], "optB88-vdW": [0.54, 1.62, -3.3, -0.4, 1.7], "RPBE": [0.61, 1.73, -4.4, -1.3, 0.9], "bonds_at_the_saddle": "C–C 2.14 Å", "log10_prefactor": 13.9}, {"step": "CHCHC* → CHC* + CH*", "rev-vdW-DF2": [0.64, 1.4, -0.9, 1.6, 3.3], "r²SCAN+rVV10": [0.58, 1.43, -1.3, 1.3, 3.1], "optB88-vdW": [0.61, 1.38, -0.8, 1.7, 3.4], "RPBE": [0.66, 1.38, -0.8, 1.7, 3.4], "bonds_at_the_saddle": "C–C 2.10 Å", "log10_prefactor": 13.9}, {"step": "Cl* + Si* → SiCl*", "times": "3/2", "rev-vdW-DF2": [0.25, 0.37, 8.4, 9.1, 9.6], "r²SCAN+rVV10": [0.33, 0.5, 7.1, 8.0, 8.7], "optB88-vdW": [0.25, 0.39, 8.2, 9.0, 9.5], "RPBE": [0.32, 0.49, 7.2, 8.1, 8.7], "bonds_at_the_saddle": "Si–Cl 2.63 Å", "log10_prefactor": 12.4}, {"step": "SiCl* + Cl* → SiCl2*", "times": "3/2", "rev-vdW-DF2": [0.0, 0.14, 11.1, 11.4, 11.6], "r²SCAN+rVV10": [-0.02, 0.21, 10.4, 10.8, 11.1], "optB88-vdW": [0.06, 0.17, 10.8, 11.2, 11.4], "RPBE": [0.08, 0.26, 9.9, 10.4, 10.7], "bonds_at_the_saddle": "Cl–Si 2.88 Å", "log10_prefactor": 12.7}, {"step": "SiCl2* → SiCl2(g)", "times": "3/2", "rev-vdW-DF2": [2.48, 2.48, -8.4, -4.0, -1.0], "r²SCAN+rVV10": [2.62, 2.62, -10.0, -5.3, -2.1], "optB88-vdW": [2.42, 2.42, -7.8, -3.5, -0.5], "RPBE": [1.47, 1.47, 2.3, 4.8, 6.5], "log10_prefactor": 17.7}, {"step": "Ti* → Ti(s)", "reaction_energy_eV": {"rev-vdW-DF2": -1.12, "r²SCAN+rVV10": -0.99, "optB88-vdW": -1.12, "RPBE": -1.08}}, {"step": "1/2 Ti(s) + Si* → 1/2 TiSi2(s)", "times": "2", "reaction_energy_eV": {"rev-vdW-DF2": -1.04, "r²SCAN+rVV10": -1.15, "optB88-vdW": -0.98, "RPBE": -1.05}}, {"step": "CHC* → C2* + H*", "times": "3/2", "rev-vdW-DF2": [0.46, 1.13, 2.4, 4.3, 5.6], "r²SCAN+rVV10": [0.48, 1.2, 1.7, 3.7, 5.1], "optB88-vdW": [0.48, 1.19, 1.8, 3.8, 5.2], "RPBE": [0.57, 1.21, 1.5, 3.5, 5.0], "bonds_at_the_saddle": "C–H 1.52 Å", "log10_prefactor": 14.2}, {"step": "C2* → 2 C*", "times": "3/2", "note": "Its top isn't a converged saddle, but is held where a learned potential's was.", "rev-vdW-DF2": [0.84, 1.54, -2.5, 0.3, 2.2], "r²SCAN+rVV10": [1.05, 1.76, -4.9, -1.7, 0.6], "optB88-vdW": [0.7, 1.42, -1.2, 1.3, 3.1], "RPBE": [1.04, 1.62, -3.4, -0.4, 1.6], "log10_prefactor": 13.8}, {"step": "CH* + C* → CHC*", "times": "3", "rev-vdW-DF2": [-0.58, 0.5, 8.0, 8.8, 9.5], "r²SCAN+rVV10": [-0.63, 0.67, 6.1, 7.3, 8.2], "optB88-vdW": [-0.47, 0.52, 7.8, 8.7, 9.3], "RPBE": [-0.68, 0.53, 7.6, 8.5, 9.2], "bonds_at_the_saddle": "C–C 2.27 Å", "log10_prefactor": 13.2}, {"step": "CHC* + H* → C2H2*", "times": "5/2", "rev-vdW-DF2": [-0.61, 0.74, 5.6, 7.0, 7.9], "r²SCAN+rVV10": [-0.65, 0.8, 5.0, 6.4, 7.5], "optB88-vdW": [-0.61, 0.77, 5.3, 6.7, 7.7], "RPBE": [-0.71, 0.69, 6.2, 7.4, 8.3], "bonds_at_the_saddle": "C–H 1.56 Å", "log10_prefactor": 13.5}, {"step": "C2H2* → C2H2(g)", "times": "5/2", "rev-vdW-DF2": [2.58, 2.58, -9.7, -5.0, -1.7], "r²SCAN+rVV10": [2.73, 2.73, -11.3, -6.3, -2.9], "optB88-vdW": [2.46, 2.46, -8.4, -4.0, -0.8], "RPBE": [1.79, 1.79, -1.3, 1.9, 4.2], "log10_prefactor": 17.7}]}, {"dose": "SiH2Cl2", "sum": "7/2 SiH2Cl2(g) → 7 HCl(g) + 7/2 Si*", "steps": [{"step": "SiH2Cl2(g) → SiH2Cl2*", "times": "7/2", "rev-vdW-DF2": [-1.51, 0.0, 4.9, 4.9, 4.8], "r²SCAN+rVV10": [-1.48, 0.0, 4.9, 4.9, 4.8], "optB88-vdW": [-1.44, 0.0, 4.9, 4.9, 4.8], "RPBE": [-0.38, 0.0, 4.5, 3.9, 3.6]}, {"step": "SiH2Cl2* → SiH2Cl* + Cl*", "times": "7/2", "rev-vdW-DF2": [-0.32, 0.14, 11.3, 11.5, 11.7], "r²SCAN+rVV10": [-0.29, 0.11, 11.5, 11.7, 11.8], "optB88-vdW": [-0.39, 0.16, 11.1, 11.4, 11.5], "RPBE": [-0.41, 0.04, 12.3, 12.4, 12.4], "bonds_at_the_saddle": "Si–Cl 2.73 Å", "log10_prefactor": 12.7}, {"step": "SiH2Cl* → SiHCl* + H*", "times": "7/2", "rev-vdW-DF2": [0.09, 0.33, 10.3, 10.8, 11.2], "r²SCAN+rVV10": [0.1, 0.31, 10.4, 10.9, 11.3], "optB88-vdW": [0.12, 0.38, 9.7, 10.3, 10.8], "RPBE": [0.13, 0.32, 10.3, 10.8, 11.2], "bonds_at_the_saddle": "Si–H 2.03 Å", "log10_prefactor": 13.7}, {"step": "SiHCl* → SiH* + Cl*", "times": "7/2", "rev-vdW-DF2": [0.0, 0.05, 12.2, 12.3, 12.3], "r²SCAN+rVV10": [0.05, 0.15, 11.2, 11.4, 11.6], "optB88-vdW": [-0.03, 0.08, 12.0, 12.1, 12.2], "RPBE": [0.02, 0.18, 10.8, 11.2, 11.4], "bonds_at_the_saddle": "Si–Cl 2.88 Å", "log10_prefactor": 12.7}, {"step": "SiH* → Si* + H*", "times": "7/2", "rev-vdW-DF2": [-0.08, 0.28, 10.8, 11.2, 11.5], "r²SCAN+rVV10": [-0.12, 0.32, 10.4, 10.9, 11.3], "optB88-vdW": [-0.01, 0.36, 9.9, 10.5, 10.9], "RPBE": [-0.06, 0.32, 10.3, 10.8, 11.2], "bonds_at_the_saddle": "Si–H 2.03 Å", "log10_prefactor": 13.7}, {"step": "Cl* + H* → HCl*", "times": "7", "rev-vdW-DF2": [1.24, 1.25, 0.2, 2.6, 4.3], "r²SCAN+rVV10": [1.26, 1.26, 0.0, 2.5, 4.2], "optB88-vdW": [1.28, 1.29, -0.3, 2.2, 4.0], "RPBE": [1.12, 1.13, 1.5, 3.7, 5.2], "bonds_at_the_saddle": "Cl–H 1.31 Å", "log10_prefactor": 13.6}, {"step": "HCl* → HCl(g)", "times": "7", "rev-vdW-DF2": [0.47, 0.47, 9.9, 10.6, 11.1], "r²SCAN+rVV10": [0.51, 0.51, 9.5, 10.3, 10.8], "optB88-vdW": [0.49, 0.49, 9.7, 10.5, 11.0], "RPBE": [0.07, 0.07, 13.0, 13.1, 13.1], "log10_prefactor": 14.8}]}]}, "competing_reactions": {"fastest_steps_of_each_reactant_and_ligand": {"TiCpCl3*": [{"step": "TiCpCl3* → TiCpCl2* + Cl*", "values": "as above"}, {"step": "TiCpCl3* + SiH3* → TiCpCl2* + SiH3Cl*", "rev-vdW-DF2": [-0.3, 0.23, 9.9, 10.3, 10.6], "r²SCAN+rVV10": [-0.27, 0.25, 9.7, 10.1, 10.5], "optB88-vdW": [-0.18, 0.26, 9.6, 10.1, 10.4], "RPBE": [-0.24, 0.24, 9.9, 10.3, 10.6], "bonds_at_the_saddle": "Ti–Cl 3.62 Å, Cl–Si 2.77 Å", "log10_prefactor": 12.4}, {"step": "TiCpCl3* + Si* → TiCpCl2* + SiCl*", "note": "Its top is the highest of several saddles.", "rev-vdW-DF2": [-0.27, 0.59, 6.0, 7.1, 7.9], "r²SCAN+rVV10": [-0.18, 0.65, 5.4, 6.6, 7.5], "optB88-vdW": [-0.21, 0.63, 5.6, 6.8, 7.6], "RPBE": [-0.2, 0.55, 6.5, 7.5, 8.2], "bonds_at_the_saddle": "Ti–Cl 2.98 Å, Cl–Si 2.25 Å", "log10_prefactor": 12.3}, {"step": "TiCpCl3* → TiCpCl3(g)", "rev-vdW-DF2": [2.08, 2.08, -3.1, 0.6, 3.1], "r²SCAN+rVV10": [2.08, 2.08, -3.1, 0.5, 3.1], "optB88-vdW": [2.16, 2.16, -4.0, -0.1, 2.5], "RPBE": [0.28, 0.28, 13.0, 13.1, 13.1], "log10_prefactor": 18.9}], "SiH2Cl2*": [{"step": "SiH2Cl2* → SiHCl2* + H*", "rev-vdW-DF2": [-0.18, 0.01, 13.0, 13.1, 13.1], "r²SCAN+rVV10": [-0.15, 0.03, 13.0, 13.0, 13.0], "optB88-vdW": [-0.2, 0.02, 13.0, 13.0, 13.0], "RPBE": [-0.14, 0.02, 13.0, 13.0, 13.0], "bonds_at_the_saddle": "Si–H 1.85 Å", "log10_prefactor": 13.2}, {"step": "SiH2Cl2* → SiH2Cl* + Cl*", "values": "as above"}, {"step": "SiH2Cl2* → SiH2Cl2(g)", "rev-vdW-DF2": [1.51, 1.51, 1.3, 4.0, 5.9], "r²SCAN+rVV10": [1.48, 1.48, 1.7, 4.3, 6.1], "optB88-vdW": [1.44, 1.44, 2.0, 4.6, 6.4], "RPBE": [0.38, 0.38, 13.0, 13.1, 13.1], "log10_prefactor": 17.3}], "(Cp)*": [{"step": "(Cp)* → cyclo[CCHCHCHCH]* + H*", "rev-vdW-DF2": [-0.05, 1.41, -0.4, 1.9, 3.5], "r²SCAN+rVV10": [-0.07, 1.51, -1.5, 1.0, 2.7], "optB88-vdW": [0.05, 1.56, -2.0, 0.5, 2.4], "RPBE": [0.29, 1.73, -3.8, -0.9, 1.1], "bonds_at_the_saddle": "C–H 1.61 Å", "log10_prefactor": 14.3}]}, "the_precursor_alone": {"about": "One dose and purge of the precursor on the clean face at 400 °C, in rev-vdW-DF2's simulation.", "gases_given_off_less_taken_up_per_nm2": {"TiCpCl3(g)": -3.3, "TiCl4(g)": 2.5, "H2(g)": 2.3, "C2H2(g)": 0.13, "HCl(g)": 0.028}, "left_on_each_nm2": {"CHCHCHC*": 3.2, "CHCHC*": 0.77, "C2*": 0.32, "Si*": 0.13, "Ti(cyclo[CCHCHCHCH])*": 0.11}, "one_of_its_routes": "TiSi(s) + TiCpCl3(g) → 1/4 Ti5Si4(s) + 3/4 TiCl4(g) + CHCHCHC* + 1/3 CHCHC* + 2/3 H2(g)", "steps": [{"step": "TiCpCl3(g) → TiCpCl3*", "values": "as above"}, {"step": "TiCpCl3* → TiCpCl2* + Cl*", "times": "1/4", "values": "as above"}, {"step": "TiCpCl3* → Ti(cyclo[CCHCHCHCH])Cl3* + H*", "times": "3/4", "rev-vdW-DF2": [-0.32, 1.13, 2.3, 4.2, 5.5], "r²SCAN+rVV10": [-0.22, 1.12, 2.5, 4.3, 5.6], "optB88-vdW": [-0.17, 1.18, 1.8, 3.7, 5.1], "RPBE": [0.26, 1.19, 1.7, 3.6, 5.0], "bonds_at_the_saddle": "C–H 1.63 Å", "log10_prefactor": 14.1}, {"step": "Ti(cyclo[CCHCHCHCH])Cl3* → TiCl3* + cyclo[CCHCHCHCH]*", "times": "3/4", "rev-vdW-DF2": [-0.08, 0.18, 10.9, 11.3, 11.5], "r²SCAN+rVV10": [-0.13, 0.18, 11.0, 11.4, 11.6], "optB88-vdW": [-0.07, 0.15, 11.3, 11.6, 11.8], "RPBE": [-0.3, 0.02, 12.7, 12.7, 12.8], "bonds_at_the_saddle": "Ti–C 3.80 Å", "log10_prefactor": 12.9}, {"step": "TiCpCl2* → TiCpCl* + Cl*", "times": "1/4", "values": "as above"}, {"step": "TiCpCl* → Ti(Cp)* + Cl*", "times": "1/4", "values": "as above"}, {"step": "Ti(Cp)* → Ti(cyclo[CCHCHCHCH])* + H*", "times": "1/4", "values": "as above"}, {"step": "Ti(cyclo[CCHCHCHCH])* → Ti* + cyclo[CCHCHCHCH]*", "times": "1/4", "values": "as above"}, {"step": "cyclo[CCHCHCHCH]* → CHCHCHCHC*", "values": "as above"}, {"step": "CHCHCHCHC* → CHCHCHC* + CH*", "values": "as above"}, {"step": "TiCl3* + Cl* → TiCl4*", "times": "3/4", "rev-vdW-DF2": [0.14, 0.43, 7.5, 8.3, 8.9], "r²SCAN+rVV10": [0.16, 0.44, 7.4, 8.2, 8.8], "optB88-vdW": [0.16, 0.42, 7.6, 8.4, 8.9], "RPBE": [0.27, 0.58, 5.9, 7.0, 7.7], "bonds_at_the_saddle": "Ti–Cl 2.88 Å", "log10_prefactor": 12.1}, {"step": "TiCl4* → TiCl4(g)", "times": "3/4", "rev-vdW-DF2": [2.41, 2.41, -7.5, -3.2, -0.2], "r²SCAN+rVV10": [2.46, 2.46, -8.0, -3.6, -0.6], "optB88-vdW": [2.43, 2.43, -7.7, -3.4, -0.4], "RPBE": [0.79, 0.79, 9.8, 11.0, 11.9], "log10_prefactor": 18.0}, {"step": "CH* → C* + H*", "times": "1/3", "rev-vdW-DF2": [0.73, 1.45, -1.3, 1.2, 3.0], "r²SCAN+rVV10": [0.9, 1.58, -2.7, 0.0, 2.0], "optB88-vdW": [0.7, 1.51, -1.9, 0.7, 2.6], "RPBE": [0.94, 1.52, -2.1, 0.6, 2.4], "bonds_at_the_saddle": "C–H 1.68 Å", "log10_prefactor": 14.0}, {"step": "CH* + C* → CHC*", "times": "1/3", "values": "as above"}, {"step": "CHC* + CH* → CHCHC*", "times": "1/3", "rev-vdW-DF2": [-0.64, 0.76, 4.7, 6.1, 7.1], "r²SCAN+rVV10": [-0.58, 0.85, 3.7, 5.3, 6.4], "optB88-vdW": [-0.61, 0.78, 4.5, 6.0, 7.0], "RPBE": [-0.66, 0.73, 5.1, 6.4, 7.4], "bonds_at_the_saddle": "C–C 2.10 Å", "log10_prefactor": 12.8}, {"step": "2 H* → H2*", "times": "2/3", "rev-vdW-DF2": [0.11, 0.74, 6.3, 7.6, 8.5], "r²SCAN+rVV10": [0.14, 0.79, 5.8, 7.2, 8.2], "optB88-vdW": [0.07, 0.74, 6.3, 7.6, 8.6], "RPBE": [-0.01, 0.69, 6.8, 8.0, 8.9], "bonds_at_the_saddle": "H–H 1.36 Å", "log10_prefactor": 14.1}, {"step": "H2* → H2(g)", "times": "2/3", "rev-vdW-DF2": [0.38, 0.38, 11.3, 11.9, 12.2], "r²SCAN+rVV10": [0.42, 0.42, 10.9, 11.5, 12.0], "optB88-vdW": [0.36, 0.36, 11.6, 12.1, 12.4], "RPBE": [0.17, 0.17, 13.0, 13.1, 13.1], "log10_prefactor": 15.2}, {"step": "Ti* → Ti(s)", "times": "1/4", "values": "as above"}, {"step": "5 TiSi(s) → Ti5Si4(s) + Si*", "times": "1/5", "reaction_energy_eV": {"rev-vdW-DF2": 0.77, "r²SCAN+rVV10": 0.93, "optB88-vdW": 0.72, "RPBE": 0.78}}, {"step": "1/2 Ti(s) + Si* → 1/2 TiSi2(s)", "times": "1/2", "values": "as above"}, {"step": "5/6 TiSi2(s) → 1/6 Ti5Si4(s) + Si*", "times": "3/10", "reaction_energy_eV": {"rev-vdW-DF2": 0.4, "r²SCAN+rVV10": 0.43, "optB88-vdW": 0.32, "RPBE": 0.41}}]}, "by_thermodynamics": {"about": "Each reactant's most favourable overall reaction by itself or with the film, whatever its rate, among the calculated solids and this network's gases, by rev-vdW-DF2's free energy at 300 °C.", "TiCpCl3": {"reaction": "19/2 TiSi(s) + TiCpCl3(g) → 19/4 TiSi2(s) + 5 TiC(s) + 3/4 TiCl4(g) + 5/2 H2(g)", "electronic energy, and free energy at 200, 300 and 400 °C with each gas at 1 bar, in eV": {"rev-vdW-DF2": [-2.34, -4.24, -4.49, -4.74], "r²SCAN+rVV10": [-2.04, -3.94, -4.19, -4.45], "optB88-vdW": [-2.19, -4.09, -4.34, -4.6], "RPBE": [-0.49, -2.38, -2.64, -2.89]}, "agreement": "The functionals agree on the sign at 300 °C, where they differ by up to 1.85 eV, or 47% of its mean size."}, "SiH2Cl2": {"reaction": "2 TiSi(s) + SiH2Cl2(g) → 3/2 TiSi2(s) + 1/2 TiCl4(g) + H2(g)", "electronic energy, and free energy at 200, 300 and 400 °C with each gas at 1 bar, in eV": {"rev-vdW-DF2": [-0.42, -0.69, -0.74, -0.79], "r²SCAN+rVV10": [-0.25, -0.52, -0.57, -0.62], "optB88-vdW": [-0.25, -0.52, -0.57, -0.62], "RPBE": [-0.28, -0.55, -0.6, -0.65]}, "agreement": "The functionals agree on the sign at 300 °C, where they differ by up to 0.17 eV, or 27% of its mean size."}}, "decomposition_in_the_gas": {"method": "Single points in Gaussian bases in our DFT code, on PBE0-D3(BJ) structures, for the single steps that a search with the learned potential OrbMol-v2 found likeliest. Saddles have transition-state theory's rates, and bonds that break without one a ceiling, from rejoining at every collision. The rates are for 10 Pa of the vapour in 100 Pa of N2, and are forward ones alone, so less is lost where the products rejoin. Surfaces, chains and routes of several steps aren't counted, and can be far faster. Against 5 measured rates of silanes' and aluminium alkyls' eliminations at high pressure, the rates were off by a mean factor of 18.1 in ωB97M-V, 19.8 in PBE0-D3(BJ) and 86.0 in r²SCAN-D4. As free-energy barriers, in ωB97M-V, 8 differences between them of over 0.2 eV (0.68 on average) were 29% off, and 100% had the right sign. So ωB97M-V missed our pass mark (tenfold, with differences under 50% off and 85% right in sign). No transition metal's rate was checked, nor the slowing at low pressure. These rates aren't in the simulation.", "TiCpCl3": {"fastest_at_400_°C": "TiCpCl3 → TiCl3 + Cp", "doubts": ["Some of these results are doubtful; see the notes after them."], "log10 of a ceiling on the calculated channels' forward rate per second at 200, 300 and 400 °C": {"ωB97M-V": [-12.3, -6.8, -3.0], "PBE0-D3(BJ)": [-13.6, -7.9, -3.9], "r²SCAN-D4": [-15.0, -9.1, -4.9], "ωB97M(2)": [-17.0, -10.7, -6.3], "CCSD(T)": [-16.8, -10.5, -6.1]}, "notes_on_the_results": {"doubts": ["ωB97M-V's energy of TiCpCl3 → TiCl3 + Cp is 40 kJ/mol below CCSD(T)'s 346 (both electronic), so the main value is unsure."]}}, "SiH2Cl2": {"fastest_at_400_°C": "SiH2Cl2 → SiHCl + HCl", "log10 of the calculated channels' forward rate per second at 200, 300 and 400 °C": {"ωB97M-V": [-18.9, -13.3, -9.4], "PBE0-D3(BJ)": [-17.4, -12.1, -8.4], "r²SCAN-D4": [-18.2, -12.7, -8.9], "ωB97M(2)": [-19.7, -14.0, -10.0], "CCSD(T)": [-19.3, -13.6, -9.7]}}}}, "simulated_growth": {"about": "Simulated every 25 °C. Growth is the metal's atoms a nm² in the last cycle, and counts from 0.15. It's unlimited, as in chemical vapour deposition, if it's over 30 or if a dose of the precursor by itself still deposits over a quarter as much after 200 to 1,900 s of it, on the shared steps, which lack any traps or routes that this cycle's add. That deposit may then still be changing, by tenfold or more. What one reactant deposits otherwise is named at about that share, and etching is a net loss of the metal. Such rates assume an endless supply of gas. Self-limited growth needn't be saturated, since the cycle may clear the residues that stop a reactant by itself. A window is where growth is self-limited, the metal's share of the deposit is within 9 at.% of the film's, the precursor doesn't go on depositing with its residues, and no foreign solid is named. One is named only if it's favoured at the end of every dose (in unlimited growth, of the precursor's), among the elements and the incomplete set of compounds, nearly all binary, that were calculated. The face also has to hold over one atom a nm² of each of its foreign elements, even if only in whole ligands, so a solid may be favoured within a window too. Of several, the one that gains most for each of its atoms is named, though another may be more stable. Where the cycles swing, and no solid passes that test in all of them, one that passes it in over half of them is named. All four functionals put every checked deposition from a halide, a carbonyl or RuO4 too far uphill, by about half of its enthalpy's mean size, so a lack of growth, or etching, may be false even where they agree.", "doubt": "The precursor's carbon has no sink in the model's main runs, so any that stays shuts the face, and limits the growth by assumption. A lack of deposition by the precursor alone, or a window's upper end, is therefore no sign that it's stable. In the other limit, if its carbon can also become graphite with no barrier, which may be too easy, the precursor alone first goes on depositing at 350 °C in rev-vdW-DF2. Only bare C atoms and chains become graphite, so any other fragments can jam the face, and delay that by over 100 K. ", "rev-vdW-DF2": {"outcomes": {"50 to 100 °C": "no growth of TiSi", "125 to 475 °C": "no growth of TiSi, with solid SiC favoured", "500 to 650 °C": "self-limited growth, off the film's composition, with solid SiC favoured"}, "°C": [100, 150, 200, 250, 300, 350, 400], "Ti in a cycle": [0, 0, 0, 0, 0, 0, 0.0084], "Si in a cycle": [0, 0, 0, 0, 0, 0, 0.017], "Ti from the precursor alone, with no sink for its carbon": [0, 0, 0, 0, 0, 0, 0], "Ti from the precursor alone, if its residues can form solids, and its carbon graphite, with no barrier": [0, 0, 0, 0, 0.037, 0.47, 1.5], "C left in broken ligands by its first dose": [0, 0.08, 1.9, 6.8, 8.7, 14, 16], "at_400_°C_where_the_cycles_give_no_growth": {"left_on_each_nm2": {"Si*": 16, "C2*": 3.7, "CHCHCHC*": 0.28, "CHCHC*": 0.2}}}, "r²SCAN+rVV10": {"outcomes": {"50 to 100 °C": "no growth of TiSi", "125 to 650 °C": "no growth of TiSi, with solid SiC favoured"}, "°C": [100, 150, 200, 250, 300, 350, 400], "Ti in a cycle": [0, 0, 0, 0, 0, 0, 0], "Si in a cycle": [0, 0, 0, 0, 0, 0, 0], "Ti from the precursor alone, with no sink for its carbon": [0, 0, 0, 0, 0.0075, 0, 0], "Ti from the precursor alone, if its residues can form solids, and its carbon graphite, with no barrier": [0, 0, 0, 0, 0, 0.081, 0.84], "C left in broken ligands by its first dose": [0.054, 0.37, 3.9, 6.7, 7.2, 9.2, 14], "at_400_°C_where_the_cycles_give_no_growth": {"left_on_each_nm2": {"Si*": 16, "C2*": 2.5, "CHCHCHC*": 1.3, "CHCHC*": 0.43}, "most_limiting_step": "C2H2* → C2H2(g), in the dose and purge of TiCpCl3. Its barrier on the bare face is 2.73 eV. Made ten times faster both ways, it raises the growth a few cycles later from 0.0021 to 0.0042, the most of 24 tried that pile up no residue. Over the last 20 of 200 more cycles the mean growth is 0.0053 with that haste, and 0.0022 without."}}, "optB88-vdW": {"outcomes": {"50 to 75 °C": "no growth of TiSi", "100 to 450 °C": "no growth of TiSi, with solid SiC favoured", "475 to 650 °C": "self-limited growth, off the film's composition, with solid SiC favoured"}, "°C": [100, 150, 200, 250, 300, 350, 400], "Ti in a cycle": [0, 0, 0, 0, 0, 0, 0.011], "Si in a cycle": [0, 0, 0, 0, 0, 0, 0.023], "Ti from the precursor alone, with no sink for its carbon": [0, 0, 0, 0, 0.023, 0, 0.0075], "Ti from the precursor alone, if its residues can form solids, and its carbon graphite, with no barrier": [0, 0, 0, 0, 0.023, 0.29, 1.5], "C left in broken ligands by its first dose": [0, 0.12, 2.3, 6.8, 7.7, 11, 15], "at_400_°C_where_the_cycles_give_no_growth": {"left_on_each_nm2": {"Si*": 15, "C2*": 3.8, "CHCHCHC*": 0.17, "CHCHC*": 0.14}, "most_limiting_step": "C2H2* → C2H2(g), in the dose and purge of SiH2Cl2. Its barrier on the bare face is 2.46 eV. Made ten times faster both ways, it raises the growth a few cycles later from 0.011 to 0.026, the most of 22 tried that pile up no residue. Over the last 20 of 200 more cycles the mean growth is 0.027 with that haste, and 0.011 without."}}, "RPBE": {"outcomes": {"50 to 250 °C": "no growth of TiSi", "275 to 300 °C": "no growth of TiSi, with solid SiC favoured", "325 to 500 °C": "no growth of TiSi", "525 to 650 °C": "self-limited growth, off the film's composition"}, "°C": [100, 150, 200, 250, 300, 350, 400], "Ti in a cycle": [0, 0, 0, 0, 0, 0.0065, 0.012], "Si in a cycle": [0, 0, 0, 0, 0.0063, 0.013, 0.024], "Ti from the precursor alone, with no sink for its carbon": [0, 0, 0, 0, 0, 0.014, 0.0083], "Ti from the precursor alone, if its residues can form solids, and its carbon graphite, with no barrier": [0, 0, 0, 0, 0, 0.018, 0.024], "where_the_layer_swings_from_cycle_to_cycle_so_that_the_last_ones'_mean_is_given": "525 °C", "C left in broken ligands by its first dose": [0, 0, 0, 0.02, 0.17, 0.34, 0.42], "at_400_°C_where_the_cycles_give_no_growth": {"left_on_each_nm2": {"Si*": 15, "C2*": 0.38}, "most_limiting_step": "TiCl3* + Cl* → TiCl4*, in the dose and purge of TiCpCl3. Its barrier on the bare face is 0.58 eV. Made ten times faster both ways, it raises the growth a few cycles later from 0.012 to 0.053, the most of 31 tried that pile up no residue. Over the last 20 of 200 more cycles the mean growth is 0.052 with that haste, and 0.012 without."}}, "rev-vdW-DF2, if every adsorbate crowds every other": {"50 to 150 °C": "no growth of TiSi", "175 to 300 °C": "no growth of TiSi, with solid SiC favoured", "325 to 525 °C": "no growth of TiSi", "550 °C": "self-limited growth, off the film's composition", "575 to 625 °C": "self-limited growth, off the film's composition; the precursor by itself deposits more if its residues can form TiC", "650 °C": "no growth of TiSi; the precursor by itself deposits more if its residues can form TiC"}, "rev-vdW-DF2, if a metal atom can join or leave the film with one halogen, as at a kink": {"50 to 100 °C": "no growth of TiSi", "125 to 475 °C": "no growth of TiSi, with solid SiC favoured", "500 to 650 °C": "self-limited growth, off the film's composition, with solid SiC favoured"}}, "one_simulated_cycle": {"about": "Cycle 8 of rev-vdW-DF2's simulation at 500 °C, on each nm². Only the largest amounts are given.", "doses": [{"dose": "TiCpCl3", "gases_given_off_less_taken_up": {"C2H2(g)": 0.68, "TiCpCl3(g)": -0.3, "SiCl2(g)": 0.25, "TiCl4(g)": 0.1, "H2(g)": 0.074}, "left_after_its_purge": {"Si*": 15, "C2*": 4.1}, "change_in_solids": {"TiSi2(s)": 0.2}}, {"dose": "SiH2Cl2", "gases_given_off_less_taken_up": {"SiH2Cl2(g)": -5.3, "SiCl2(g)": 4.6, "H2(g)": 4.6, "HCl(g)": 1.3, "C2H2(g)": 0.075}, "left_after_its_purge": {"Si*": 16, "C2*": 4.0}, "change_in_solids": {}}]}, "simulated_window_up_to_400_°C": {"rev-vdW-DF2": "none", "r²SCAN+rVV10": "none", "optB88-vdW": "none", "RPBE": "none", "agreement": "No functional has one.", "rev-vdW-DF2, if every adsorbate crowds every other": "none", "rev-vdW-DF2, if a metal atom can join or leave the film with one halogen, as at a kink": "none"}}